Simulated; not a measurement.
{"formula": "NiVTe4", "space_group": "P2/m", "property": "band gap", "method": {"name": "HSE06, without phonons or spin–orbit coupling", "program": "dft", "known_error": "In our tests HSE06 left no gap in two magnets that are measured to have one of about 1 eV or more."}, "notes": ["The calculation keeps the crystal's symmetry, so it could miss a gap that needs orbitals or charges to order, or atoms to pair.", "The remaining notes are on the crystal's structure and ground state.", "r²SCAN+rVV10 can give a metal moments that are too large, or that the real one lacks, and can choose the wrong order."], "caution": "The crystal's structure or ground state is in some doubt; see the notes after the results.", "values": {"band_gap_eV": 0.0}, "structure": {"cell": {"a": 6.792, "b": 3.744, "c": 5.825, "beta": 87.89}, "sites": [["Ni", "1a", 0, 0, 0], ["V", "1e", 0.5, 0.5, 0], ["Te", "2m", 0.3303, 0, 0.7332], ["Te", "2n", 0.1481, 0.5, 0.2323]], "relaxed_in": "r²SCAN+rVV10", "starting_structure": "a calculated one from the Alexandria database"}, "ground_state": {"method": "r²SCAN+rVV10", "program": "dft", "energy_above_hull_meV_per_atom": 85, "band_gap_eV": 0.0, "band_gap_with_spin_orbit_eV": 0.0, "magnetic_order": "antiferromagnetic"}, "notes_on_the_results": {"notes": ["The remaining notes are on the crystal's structure and ground state.", "The crystal's relaxation moved far from the starting structure."]}, "run_times": {"this_property": ["HSE06 single point with band energies, 2 runs (12 atoms, 48 k-points, bands at 9 k-points, spin-polarised): 2.1 to 4.5 min each on 16 vCPUs.", "PBEsol+U single point, 6 runs (12 atoms, 12 k-points, spin-polarised): 16 to 31 s each on 4 vCPUs (Intel Xeon), summing to 2.1 min.", "PBEsol+U search for the lowest filling of the orbitals (12 atoms, 12 k-points, spin-polarised, light settings): 4.3 min on 4 vCPUs (Intel Xeon).", "Together these used 2.2 vCPU-hours."]}}